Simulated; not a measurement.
{"formula": "Mg2PdSn", "space_group": "P4/mmm", "property": "band gap", "method": {"name": "HSE06, without phonons or spin–orbit coupling", "program": "dft", "known_error": "In our tests HSE06 closed several narrow gaps, of up to 0.3 eV, and an optical one of 0.75 eV. A zero can also be false where the real crystal has a lower symmetry."}, "values": {"band_gap_eV": 0.0, "band_gap_with_spin_orbit_eV": null}, "structure": {"cell": {"a": 3.21, "c": 7.533}, "sites": [["Mg", "2g", 0, 0, 0.2043], ["Pd", "1c", 0.5, 0.5, 0], ["Sn", "1d", 0.5, 0.5, 0.5]], "relaxed_in": "r²SCAN", "starting_structure": "a calculated one from the Alexandria database"}, "ground_state": {"method": "r²SCAN", "program": "dft", "energy_above_hull_meV_per_atom": 68, "band_gap_eV": 0.0, "band_gap_with_spin_orbit_eV": 0.0, "magnetic_order": "none"}, "notes_on_the_results": {"notes": ["HSE06 with spin–orbit coupling wasn't run, since so plain a metal would have no gap with it either."]}, "run_times": {"this_property": ["HSE06 single point with band energies (4 atoms, 216 k-points, bands at 10 k-points): 80 s on 16 vCPUs (AMD EPYC)."]}}